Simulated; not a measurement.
{"formula": "GaN", "crystal": "GaN", "space_group": "P6_3mc", "property": "how much a point defect lowers the lattice thermal conductivity", "of": {"defect": "Pb on Ga's site", "site": "2b (0.3333, 0.6667, 0)", "charge": -1, "unpaired_electrons": 0, "guest's_distance_from_that_site_in_r²SCAN_Å": 0.16, "masses_amu": {"Pb": 207.2, "Ga": 69.7}, "1e20_per_cm3_as_percent_of_the_atoms": 0.11}, "series": ["Defects on Ga's site in GaN, at a charge of −1, as scatterers of heat", "Pb on Ga's site in GaN, at each charge, as a scatterer of heat", "Pb on Ga's site in different crystals, at a charge of −1, as a scatterer of heat"], "method": {"programs": "VASP 6.6.1 for the forces, phono3py 4.13 for three-phonon scattering and the Boltzmann equation, FourPhonon 1.3 for four-phonon scattering, and our own scripts for the sum over the three lowest branches, isotope scattering (by Tamura's formula), relaxations, force constants and T-matrix", "steps": ["The defect's spin and starting structure were taken from a separate search of ours in VASP, among several structures.", "It was relaxed in r²SCAN in supercells of 72 and 192 sites, and from r²SCAN's structure in HSE06 and in PBEsol in 72, each at that method's own lattice constants, in a uniform background charge. Since one k-point can distort a defect in the small supercell, r²SCAN relaxed it there with 3 symmetric ones, and the force that one alone then leaves was taken out of the other two methods' relaxations. Its distances and stretching constants are given for the large supercell in r²SCAN, and for the small one in the other two.", "In each of those, force constants were calculated for the guest and its first neighbours, and for any far-moved or spin-bearing atoms and their neighbours, by moves of ±0.02 Å, with symmetry used for equivalent atoms. In r²SCAN's small supercell that was done for the nearest 19 atoms, out to about the second neighbours, and every method takes the outer ones' part from there. HSE06 and PBEsol take the change from the small supercell to the large one from r²SCAN. Further out, to about 9 Å, the change in the force constants comes from the defect's strain and the pure crystal's third-order constants.", "Each phonon's rate of scattering is the T-matrix's, which holds to all orders for one defect in an endless crystal (after Mingo and others, 2010). It's averaged over the defect's orientations, multiplied by the concentration, and added to the phonon's other rates. A rate that is given for a frequency is a weighted mean over the phonons within about 12% of it, each scaled to it as the fourth power (or within about 20% and as the square, for the pure crystal's). So near a sharp resonance it can be far from the rate at that very frequency. Mass and bonds interfere, so their separate parts don't add up to the whole. A resonance here is a frequency at which one scattering channel's phase shift rises through an odd multiple of π/2, where that channel scatters as strongly as it can. It may be sharp or very broad, and is counted only if the shift goes on by at least 0.1π before it falls back. The shifts are found with the crystal's spectrum smoothed over about 0.2% of its highest frequency, so a resonance that needs a sharper feature of that spectrum, such as a flat band's edge, isn't counted. In 200 tests on coarser grids of frequencies and wavevectors, 96% gave the same result within 3%. In the others the lowest resonance moved by up to 60%, or was found on only one grid.", "The pure crystal was relaxed in each method, at 0 K and with no thermal expansion. HSE06's was relaxed in r²SCAN with the hybrid's change in the forces and stress added, as found in a supercell of 72 atoms.", "Its harmonic force constants come from moving each atom by ±0.02 Å, in r²SCAN in a supercell of 192 atoms. HSE06's and PBEsol's are those, plus the method's own difference from r²SCAN in 72 atoms. Each supercell has one k-point, away from Γ, and a cutoff of 420 eV. The dipoles' long-range part has VASP's Born charges in PBEsol, and the electronic permittivity in r²SCAN from our DFT code. It's multiplied by 1.05 in HSE06 and 0.91 in PBEsol, as fitted to their distant force constants.", "Its third- and fourth-order constants were fitted to the forces in small, randomly shaken supercells, in r²SCAN and in PBEsol. HSE06 has no fit of its own. It takes r²SCAN's, with the third order multiplied by 0.99, the ratio of the two methods' cubic forces in one shaken supercell.", "The conductivity is the lattice's alone, with three-phonon, four-phonon and natural isotope scattering, and is a mean over directions unless one is named. Relaxation times were summed over a mesh of 10,935 wavevectors, except in the three lowest branches, which our own script summed over 6,000 distinct ones that crowd towards Γ. There the three- and four-phonon rates are interpolated, with the three-phonon ones near Γ calculated on meshes two and four times as fine. For longer waves than were calculated, both are taken to fall as the square of the frequency. What the full solution of the Boltzmann equation adds to the relaxation times' result was taken from a mesh of 2,025 wavevectors, and the tunnelling between branches was added."], "known_error": "This method missed our pass mark against measurements at 300 K. For 11 impurities that give few free carriers, r²SCAN's added thermal resistivity is typically off by a factor of 1.6, either way, where the mark was 1.5. The worst three are off by 2.5 to 3, and the conductivity itself typically by 22%. Of 21 pairs of their samples that differ clearly, 15 are in the right order. A twelfth impurity gave no result. It's much worse for dopants that give free carriers. For five in Si, 3C-SiC and GaN, the measured added resistivity is typically four times r²SCAN's, and can be far more, probably because the carriers' own scattering is left out. So these values aren't those of a crystal with that many free carriers. The change in the force constants is cut off beyond the nearest atoms, in every method alike. Against r²SCAN's own forces for a frozen sound wave, on ten dopants, that put the bonds' part of the scattering off by about 10% in the middle of the acoustic band, and by a typical factor of 1.5 (2.7 at worst) at the lowest frequencies tested, either way. Against published calculations of 12 defects, r²SCAN's added resistivity is within 40% for nine. For three shallow dopants it's about two to four times smaller than theirs, which we haven't explained."}, "results": {"r²SCAN": {"mean_conductivity_at_300_K_without_free_carriers_W_per_m_K": {"pure": 236, "1e17 per cm³": 234, "1e18 per cm³": 219, "1e19 per cm³": 167, "1e20 per cm³": 72.8, "1e21 per cm³": 21.6}, "defects_per_cm3_that_lower_it_by": {"a tenth": 1.6e+18, "half": 3.3e+19}, "with_1e20_defects_per_cm3": {"fall_at_300_K_percent": 69, "added_thermal_resistivity_at_300_K_m_K_per_kW": 9.5, "conductivity_at_300_K_with_part_of_the_scattering_W_per_m_K": {"the change of mass alone": 103, "the change of the bonds alone": 99.2}, "other_conductivities_W_per_m_K": {"across c, at 300 K": {"pure": 234, "with_defects": 72.2}, "along c, at 300 K": {"pure": 241, "with_defects": 73.9}, "at 200 K": {"pure": 388, "with_defects": 92.7}, "at 400 K": {"pure": 169, "with_defects": 61.4}, "at 600 K": {"pure": 106, "with_defects": 47.7}, "with boundaries that limit free paths to 20 nm, at 300 K": {"pure": 21.3, "with_defects": 15.2}, "with boundaries that limit free paths to 100 nm, at 300 K": {"pure": 61.5, "with_defects": 30.2}, "with boundaries that limit free paths to 1000 nm, at 300 K": {"pure": 147, "with_defects": 46.4}}, "below_which_half_of_the_heat_is_carried_by_relaxation_times_at_300_K": {"frequency_THz": {"pure": 3.5}, "free_path_nm": {"pure": 350}}, "mean_scattering_rates_of_phonons_at_300_K_per_ns": {"1 THz": {"by_the_defects": 0.6, "by_their_mass_alone": 0.21, "by_their_bonds_alone": 0.2, "in_the_pure_crystal": 1.3}, "1.5 THz": {"by_the_defects": 7.8, "by_their_mass_alone": 1.3, "by_their_bonds_alone": 1.2, "in_the_pure_crystal": 2.2}, "2 THz": {"by_the_defects": 270, "by_their_mass_alone": 6.5, "by_their_bonds_alone": 5.6, "in_the_pure_crystal": 3.9}, "3 THz": {"by_the_defects": 57, "by_their_mass_alone": 140, "by_their_bonds_alone": 150, "in_the_pure_crystal": 12}, "4 THz": {"by_the_defects": 71, "by_their_mass_alone": 70, "by_their_bonds_alone": 78, "in_the_pure_crystal": 30}, "6 THz": {"by_the_defects": 78, "by_their_mass_alone": 34, "by_their_bonds_alone": 57, "in_the_pure_crystal": 27}}}, "the_guest's_neighbours": [{"to": "3 N", "distance_Å": 2.3, "stretching_constant_eV_per_Å2": 7.1}, {"to": "1 N", "distance_Å": 2.54, "stretching_constant_eV_per_Å2": 2.8}], "Ga's_neighbours_in_the_pure_crystal": [{"to": "4 N", "distance_Å": 1.95, "stretching_constant_eV_per_Å2": 8.2}], "principal_stiffnesses_against_moving_that_atom_alone_eV_per_Å2": {"Pb": [14.3, 14.3, 14.3], "Ga in the pure crystal": [18.7, 19.2, 19.2]}}, "HSE06": {"mean_conductivity_at_300_K_without_free_carriers_W_per_m_K": {"pure": 234, "1e17 per cm³": 232, "1e18 per cm³": 218, "1e19 per cm³": 166, "1e20 per cm³": 74.3, "1e21 per cm³": 22.7}, "defects_per_cm3_that_lower_it_by": {"a tenth": 1.6e+18, "half": 3.4e+19}, "with_1e20_defects_per_cm3": {"fall_at_300_K_percent": 68, "added_thermal_resistivity_at_300_K_m_K_per_kW": 9.2, "conductivity_at_300_K_with_part_of_the_scattering_W_per_m_K": {"the change of mass alone": 104, "the change of the bonds alone": 102}, "other_conductivities_W_per_m_K": {"across c, at 300 K": {"pure": 235, "with_defects": 74.3}, "along c, at 300 K": {"pure": 234, "with_defects": 74.3}, "at 200 K": {"pure": 390, "with_defects": 96.1}, "at 400 K": {"pure": 167, "with_defects": 62.2}, "at 600 K": {"pure": 104, "with_defects": 47.8}, "with boundaries that limit free paths to 20 nm, at 300 K": {"pure": 21.5, "with_defects": 15.3}, "with boundaries that limit free paths to 100 nm, at 300 K": {"pure": 60.9, "with_defects": 30.2}, "with boundaries that limit free paths to 1000 nm, at 300 K": {"pure": 144, "with_defects": 46.0}}, "below_which_half_of_the_heat_is_carried_by_relaxation_times_at_300_K": {"frequency_THz": {"pure": 3.4}, "free_path_nm": {"pure": 370}}, "mean_scattering_rates_of_phonons_at_300_K_per_ns": {"1 THz": {"by_the_defects": 0.57, "by_their_mass_alone": 0.2, "by_their_bonds_alone": 0.19, "in_the_pure_crystal": 1.2}, "1.5 THz": {"by_the_defects": 7.2, "by_their_mass_alone": 1.3, "by_their_bonds_alone": 1.2}, "2 THz": {"by_the_defects": 230, "by_their_mass_alone": 6.0, "by_their_bonds_alone": 5.2, "in_the_pure_crystal": 3.9}, "3 THz": {"by_the_defects": 75, "by_their_mass_alone": 130, "by_their_bonds_alone": 130, "in_the_pure_crystal": 12}, "4 THz": {"by_the_defects": 67, "by_their_mass_alone": 78, "by_their_bonds_alone": 82, "in_the_pure_crystal": 30}, "6 THz": {"by_the_defects": 77, "by_their_mass_alone": 35, "by_their_bonds_alone": 57, "in_the_pure_crystal": 29}}}, "the_guest's_neighbours": [{"to": "3 N", "distance_Å": 2.26, "stretching_constant_eV_per_Å2": 8.0}, {"to": "1 N"}], "Ga's_neighbours_in_the_pure_crystal": [{"to": "3 N", "distance_Å": 1.94, "stretching_constant_eV_per_Å2": 8.1}, {"to": "1 N", "distance_Å": 1.95, "stretching_constant_eV_per_Å2": 7.6}], "principal_stiffnesses_against_moving_that_atom_alone_eV_per_Å2": {"Pb": [14.6, 14.6, 14.6], "Ga in the pure crystal": [18.4, 19.4, 19.4]}}, "PBEsol": {"mean_conductivity_at_300_K_without_free_carriers_W_per_m_K": {"pure": 221, "1e17 per cm³": 219, "1e18 per cm³": 205, "1e19 per cm³": 158, "1e20 per cm³": 70.1, "1e21 per cm³": 20.8}, "defects_per_cm3_that_lower_it_by": {"a tenth": 1.7e+18, "half": 3.5e+19}, "with_1e20_defects_per_cm3": {"fall_at_300_K_percent": 68, "added_thermal_resistivity_at_300_K_m_K_per_kW": 9.7, "conductivity_at_300_K_with_part_of_the_scattering_W_per_m_K": {"the change of mass alone": 98.8, "the change of the bonds alone": 92.4}, "other_conductivities_W_per_m_K": {"across c, at 300 K": {"pure": 220, "with_defects": 69.6}, "along c, at 300 K": {"pure": 223, "with_defects": 70.9}, "at 200 K": {"pure": 367, "with_defects": 89.5}, "at 400 K": {"pure": 157, "with_defects": 58.9}, "at 600 K": {"pure": 97.0, "with_defects": 45.3}, "with boundaries that limit free paths to 20 nm, at 300 K": {"pure": 20.6, "with_defects": 14.8}, "with boundaries that limit free paths to 100 nm, at 300 K": {"pure": 58.6, "with_defects": 29.5}, "with boundaries that limit free paths to 1000 nm, at 300 K": {"pure": 138, "with_defects": 45.1}}, "below_which_half_of_the_heat_is_carried_by_relaxation_times_at_300_K": {"frequency_THz": {"pure": 3.4}, "free_path_nm": {"pure": 350}}, "mean_scattering_rates_of_phonons_at_300_K_per_ns": {"1 THz": {"by_the_defects": 0.74, "by_their_mass_alone": 0.22, "by_their_bonds_alone": 0.24, "in_the_pure_crystal": 1.3}, "1.5 THz": {"by_the_defects": 13, "by_their_mass_alone": 1.5, "by_their_bonds_alone": 1.5}, "2 THz": {"by_the_defects": 380, "by_their_mass_alone": 7.4, "by_their_bonds_alone": 11, "in_the_pure_crystal": 4.1}, "3 THz": {"by_the_defects": 49, "by_their_mass_alone": 150, "by_their_bonds_alone": 140, "in_the_pure_crystal": 13}, "4 THz": {"by_the_defects": 68, "by_their_mass_alone": 56, "by_their_bonds_alone": 68, "in_the_pure_crystal": 33}, "6 THz": {"by_the_defects": 75, "by_their_mass_alone": 33, "by_their_bonds_alone": 53, "in_the_pure_crystal": 29}}}, "lowest_resonance": {"frequency_THz": 1.8}, "the_guest's_neighbours": [{"to": "3 N", "distance_Å": 2.27, "stretching_constant_eV_per_Å2": 7.6}, {"to": "1 N"}], "Ga's_neighbours_in_the_pure_crystal": [{"to": "4 N", "distance_Å": 1.95, "stretching_constant_eV_per_Å2": 7.9}], "principal_stiffnesses_against_moving_that_atom_alone_eV_per_Å2": {"Pb": [13.8, 13.9, 13.9], "Ga in the pure crystal": [17.7, 18.4, 18.4]}}}, "structure": {"host": {"cell_in_Å": {"r²SCAN": {"a": 3.189, "c": 5.193}, "HSE06": {"a": 3.184, "c": 5.18}, "PBEsol": {"a": 3.181, "c": 5.182}}, "sites_in_r²SCAN": [["Ga", "2b", 0.3333, 0.6667, 0.0], ["N", "2b", 0.3333, 0.6667, 0.3768]], "starting_structure": "a calculated one from the Materials Project"}, "the_guest's_place_in_r²SCAN_as_fractions_of_the_cell": [0.333, 0.666, 0.03], "nearby_atoms_in_r²SCAN_in_Å_from_the_guest_with_x_along_a_and_y_in_the_plane_of_a_and_b": [["Pb", 0.0, 0.0, 0.0], ["N", 1.82, -1.05, -0.94], ["N", 0.0, 2.11, -0.93], ["N", -1.82, -1.05, -0.94], ["N", 0.0, 0.0, 2.54], ["Ga", 1.64, -0.95, 2.55], ["Ga", 0.0, 1.9, 2.55], ["Ga", -1.64, -0.95, 2.55], ["Ga", -1.6, 2.8, -0.17], ["Ga", 1.63, -2.78, -0.17], ["Ga", 3.23, -0.01, -0.17], ["Ga", 1.6, 2.8, -0.17], ["Ga", -3.23, -0.01, -0.17], ["Ga", -1.63, -2.79, -0.17], ["Ga", 1.63, -0.94, -2.82], ["Ga", 0.0, 1.88, -2.82], ["Ga", -1.63, -0.94, -2.82], ["N", 0.0, 0.0, -3.4]]}, "notes": {"on all the methods": ["These values are for this defect alone, spread at random, with no clusters or precipitates. The higher concentrations may be far more than the crystal can dissolve.", "A charged defect comes with free carriers or with other defects that balance its charge, and their own scattering is left out, as is any heat that carriers conduct. For a shallow dopant, the free carriers can scatter more than the dopant does.", "The charge's pull on the ions is included only within the supercell. In 16 tests in r²SCAN, carrying it on to 11 Å by Coulomb's law typically raised the added resistivity by about 10% (from −4 to +21%), so it's probably a little low here, unless other charges screen that pull. The rates at the lowest frequencies typically rose by half, and at most nearly threefold, while some others fell. In 56 more tests it moved the lowest resonance by over 10% in about a tenth, and at most by a factor of two.", "Spin–orbit coupling is left out.", "In r²SCAN, the added resistivity at 1e20 per cm³ changes by 1.8% without the finest mesh of wavevectors, by relaxation times, and by 0.41% if the second neighbours' own force constants come from the strain alone.", "The pure crystal's own force constants and scattering rates were calculated once beforehand, in 599 core-hours, which the runs below leave out.", "VASP prints its BRMIX warning once in a charged cell's first, rough run, since that starts from neutral atoms' density. That one is harmless."], "on PBEsol": ["An atom beside the defect is held so loosely that it would move by 0.15 Å (root mean square) along its softest direction at 300 K, against 0.06 Å in the pure crystal. Harmonic force constants describe that poorly, so these values are rough."]}, "run_times": ["r²SCAN relaxation in VASP, 4 runs (72 to 192 atoms): 311 to 2,646 s each on 32 vCPUs (AMD EPYC, Intel Xeon).", "r²SCAN relaxation in VASP (72 atoms): 202 s on 16 vCPUs (Intel Xeon).", "r²SCAN force constants in VASP, 2 runs (72 atoms): 1,887 to 2,415 s each on 16 vCPUs (Intel Xeon).", "the change in the force constants, and the supercell's stability, 4 runs: 1 to 3 s each on 4 vCPUs (AMD EPYC, Intel Xeon).", "r²SCAN force constants in VASP, 5 runs (192 atoms): 2,686 to 5,087 s each on 32 vCPUs (AMD EPYC, Intel Xeon).", "the T-matrix, and the Boltzmann equation in phono3py, 3 runs: 169 to 233 s each on 16 vCPUs (AMD EPYC, Intel Xeon).", "the scattering's phase shifts, for any resonances, 3 runs: 60 to 74 s each on 16 vCPUs (AMD EPYC, Intel Xeon).", "HSE06 relaxation in VASP (72 atoms): 1,160 s on 32 vCPUs (Intel Xeon).", "HSE06 force constants in VASP, 5 runs (72 atoms): 1,253 to 2,541 s each on 32 vCPUs (AMD EPYC, Intel Xeon).", "PBEsol relaxation in VASP (72 atoms): 220 s on 16 vCPUs (Intel Xeon).", "PBEsol force constants in VASP (72 atoms): 1,558 s on 16 vCPUs (Intel Xeon)."]}